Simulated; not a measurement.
{"formula": "ZnZrN2", "space_group": "P3m1", "property": "point defect", "of": {"defect": "Nb on Zr's site"}, "method": {"name": "HSE06 supercell at one k-point, with the atoms held where r²SCAN left them after a search in PBEsol, and corrected for its size", "program": "VASP 6.6.1, with our DFT code for the band gap and the permittivities, and pydefect 0.10.1 for the correction", "known_error": "Twenty donors' levels were 0.13 eV from measured ones on average, but the eight deeper than 0.1 eV were 0.3 off and the worst 1.2."}, "notes": ["Charges from +1 to −3 were calculated, in a supercell of 72 atoms whose images lie 9.8 Å apart. There, at one mean-value k-point, away from Γ, VASP relaxed 18 defect structures with PBEsol, and then, with r²SCAN, the best at each charge that the defect held. A relaxation stops, often at its first step in the second functional, once it is predicted to gain under 4 meV more in the first or 8 meV in the second, and that gain is counted. One that runs out of steps may have up to 50 meV left. The size correction (after Kumagai and Oba) uses a static permittivity of 14 to 48 by axis.", "VASP then ran HSE06 on four of the defect's structures and on the perfect cell, with the atoms held. Those are the states that were stable in r²SCAN or might become so, with any other spin that lay lowest in PBEsol but that neither of the two could hold, and the hybrid hasn't tested any other charge. The valence-band top is the perfect cell's highest level, moved by r²SCAN's step from its k-point to the true top, and the gap of 3.2 eV is HSE06's by our DFT code.", "Where Nb has a partly filled d or f shell, its levels are less sure, since its structures and spins come from semilocal functionals, and a hybrid too can misplace such a shell.", "Each charge's spin was chosen at a k-point that splits degenerate levels, and in PBEsol unless another came close there, so a higher one may be the true one. Only the nearest neighbours are listed, so longer bonds may be left out.", "The remaining notes are on the crystal's structure and ground state.", "The gap in r²SCAN is typically 20 to 30% too narrow, by our tests."], "caution": "Some of these results are doubtful; see the notes after them.", "values": {"host_band_gap_eV": 3.21, "stable_charges": [1, 0, -1], "further_charges_may_be_stable": true, "transition_levels": [{"charges": "+1/0", "above_valence_band_eV": 2.27, "below_conduction_band_eV": 0.94}, {"charges": "0/-1", "above_valence_band_eV": 2.66, "below_conduction_band_eV": 0.55}]}, "structure": {"cell": {"a": 3.279, "c": 5.274}, "sites": [["Zn", "1a", 0, 0, 0], ["Zr", "1b", "1/3", "2/3", 0.4479], ["N", "1a", 0, 0, 0.6332], ["N", "1c", "2/3", "1/3", 0.1898]], "relaxed_in": "r²SCAN", "starting_structure": "a calculated one from the Materials Project"}, "ground_state": {"method": "r²SCAN", "program": "our DFT code", "energy_above_hull_meV_per_atom": 0, "magnetic_order": "none"}, "notes_on_the_results": {"notes": ["The study in r²SCAN has these doubts. At a charge of −3, but for the move of the conduction-band bottom to HSE06's, electrons are bound hardly more deeply than in the perfect crystal, if at all, and may lie on the host. So that charge isn't counted. Whether a charge more negative than −1 is stable isn't known, since that turns on an energy that this method can't give. The hybrid ran only on its structures, so a level beside a charge of −3 isn't settled here either.", "As the Fermi level rises through the gap, the defect's charge goes from +1 to 0, then −1. (+1/0) lies 2.27 eV above the valence-band top and 0.94 eV below the conduction-band bottom. (0/−1) lies 2.66 eV above the valence-band top and 0.55 eV below the conduction-band bottom.", "Counting from the valence-band top, the study from r²SCAN's energies, in the same gap, has (+1/0) at 2.30 eV; (0/−1) at 2.62 eV; (−1/−3) unsettled at 3.10 eV. Not all of that study's levels are settled.", "At a charge of +1, it has 6 N at 1.98 to 2.41 Å, where Zr had 6 N at 2.13 to 2.33 Å. At a charge of 0, with one unpaired electron and 79% of the atoms' spin on one Nb, it has 6 N at 1.99 to 2.41 Å, where Zr had 6 N at 2.13 to 2.33 Å. At a charge of −1, with two unpaired electrons and 77% of the atoms' spin on one Nb, it has 6 N at 2.13 to 2.37 Å, where Zr had 6 N at 2.13 to 2.33 Å.", "HSE06 often makes so wide a gap too narrow, by a few tenths of an eV or, in the widest, by over 2 eV, so levels may lie further from one edge or both than is given, and one just inside the true gap may be missed."]}, "run_times": {"this_property": ["Our DFT code, r²SCAN single point (4 atoms, 240 k-points): 5 s on 4 vCPUs (AMD EPYC).", "Our DFT code, HSE06 single point with band energies, 2 runs (4 atoms, 240 k-points): 15 s (bands at 1 k-point) and 16 s (bands at 2 k-points) on 16 vCPUs (AMD EPYC).", "Our DFT code, r²SCAN single point with band energies (4 atoms, 450 k-points, bands at 4 k-points): 5 s on 4 vCPUs (AMD EPYC).", "Our DFT code, r²SCAN DFPT Γ-point phonons, permittivity and Born charges with their ground state (4 atoms, 240 k-points, further k-points of its own for the field's response): 20 s on 4 vCPUs (AMD EPYC).", "pydefect, finite-size charge corrections, 23 runs: 2 to 4 s each on 4 vCPUs (AMD EPYC), summing to 66 s.", "Its runs, timed or not, include those on the perfect crystal, and the semilocal search for the defect's structures."]}}